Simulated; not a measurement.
{"material": "amorphous SiO₂/largely crystalline HfO₂ with an oxide layer of 75% Lu and 25% Ho", "family": "dipole layers between amorphous silica and largely crystalline hafnia", "design": {"dopant": "Ho", "codopant": "Lu", "share": 75}, "added_cations_1e14_per_cm2": {"Ho": 1.81, "Lu": 5.44}, "method": "Learned potentials made this structure. NEP89 quenched the two films, and PET-MAD relaxed them, and then, with every mass set to 25 u, melted the middle of the stack at 5000 K, held it at 3200 K for 4.5 ps, cooled it to 1400 K in 9 ps and then to 100 K, and relaxed it. r²SCAN in our DFT code at 500 eV (PAW, Γ point, dipole correction) then relaxed it for up to 12 steps, towards 0.12 eV/Å. Atoms tagged 0 stayed where the potentials put them, and those tagged 2 moved as one body. The undoped stacks' and crystalline oxides' values were calculated beforehand in our DFT code, with the same PAW files. A threshold shift is the vacuum step of a blank, which is the same stack with a layer of HfO₂, less this stack's. The learned potential is poor for open 4f shells, so it melted Y in place of Ho, and only the DFT relaxation tells the two apart. There Ho is trivalent, with its 4f electrons held in the core, so their levels are left out of the gap.", "check_against_measurements": "This method missed its check: for six elements, differences between mean shifts were 0.32 V off, where 0.25 was allowed and predicting no change gives 0.44. That supports a large change's direction, and not its size. The other quantities are unchecked. No measured shift was compared for Ho. No measured shift was compared for Lu.", "limits": "There is no silicon channel, gate metal or fixed charge, and the layer was put at the interface by hand. The potentials have no explicit long-range electrostatics. PET-MAD's energies favour large dipoles more than r²SCAN's do, so it probably exaggerates differences between layers. The slab's free faces can set its gap. The melt's height is fixed by an assumed volume for each oxide, which the added thickness mostly repeats.", "note": "This is one small glass. Its step scatters from glass to glass by 0.6 to 1.2 V, depending on the layer, so only the mean of many is a prediction. A state's shares are as our DFT code divides it among the atoms, and another division would give other shares.", "caution": "Some of these results are doubtful; see the notes after them.", "zero_of_the_shifts": "The blank only adds HfO₂ to HfO₂, which should shift nothing, yet its vacuum step lies 0.26 ± 0.05 V from that of the stack with no layer, for an unknown cause. So the zero of these shifts is unsure by about that much, and those from the blank were mostly more negative than the measured ones. This layer's mean shift is negative from the blank and positive from the stack with no layer, so the calculation doesn't show which way it moves a threshold.", "threshold_shift_of_all_cells_V": {"mean": -0.136, "standard_error": 0.077, "cells": 128, "mean_from_the_stack_with_no_layer": 0.129}, "r2SCAN": {"vacuum_step_hafnia_less_silica_eV": -1.461, "slab_gap_eV": 4.12, "highest_filled_state_shares": {"O": 0.95, "Si": 0.02, "Hf": 0.01, "Lu": 0.02, "Ho": 0.01}, "lowest_empty_state_shares": {"O": 0.4, "Si": 0.0, "Hf": 0.6, "Lu": 0.0, "Ho": 0.0}, "threshold_shift_V": -0.38, "largest_force_left_eV_per_angstrom": 0.119, "dopants": {"Ho": {"effective_coordination_number": 4.97, "oxygen_bond_angstrom": 2.21, "share_of_its_oxygens_on_Si": 0.78, "share_of_its_oxygens_on_Hf": 0.22}, "Lu": {"effective_coordination_number": 5.53, "oxygen_bond_angstrom": 2.255, "share_of_its_oxygens_on_Si": 0.58, "share_of_its_oxygens_on_Hf": 0.5}}, "Si_O_Si_bridges": 37, "oxygens_on_one_Si": 22, "O_O_bonds": 0}, "structure_from_the_learned_potentials": {"cell_angstrom": [10.5, 10.5, 29.0], "elements": "O Si O Si O O Si Si O Si O Si O O O O Si O O O O Si Si O O O Si O O O O O Si O O O O Si O O O O Si O O Si Si Si O O O Si O O Si O O O O O O Si Si O O O O O Si Si Si Si O Hf O O Hf O O O Hf Hf O O O Hf O Hf O Hf O O Hf O O O O Hf O O O O O Hf Hf O O Hf Hf O O Hf Hf O Hf O O Hf O O O O O O O O Hf O Hf O Hf O O O O O O Hf O O O Hf Hf Hf Lu O O Lu O Ho O O Lu O Ho O O Lu O O Lu Lu O O", "tags": "00111000011111000101011110011001010101110110101111110011011000000000001111222222211212111121222212111111212122222222212111122221112212121111211111111111111111111111", "positions_angstrom": [[10.264, 2.8, 5.353], [2.263, 7.018, 6.897], [3.77, 7.093, 10.803], [7.368, 2.259, 10.318], [8.817, 6.463, 10.532], [3.798, 2.827, 8.142], [10.419, 5.594, 7.393], [8.931, 3.667, 5.862], [3.517, 6.931, 5.894], [5.363, 7.28, 10.839], [4.452, 0.907, 10.018], [4.444, 2.512, 9.624], [7.717, 3.166, 11.605], [7.007, 0.667, 10.407], [2.628, 7.058, 8.478], [5.298, 7.05, 7.718], [6.586, 6.3, 8.31], [5.925, 6.76, 12.263], [7.691, 7.498, 8.375], [6.757, 2.776, 15.743], [1.378, 5.684, 6.714], [5.65, 8.507, 14.316], [2.522, 5.33, 16.233], [8.918, 2.336, 9.684], [0.594, 10.353, 11.119], [4.754, 1.205, 6.201], [3.985, 2.627, 6.538], [6.051, 2.93, 9.596], [1.051, 7.987, 13.338], [5.816, 10.239, 8.172], [1.142, 0.468, 5.983], [1.407, 3.103, 12.285], [9.658, 3.0, 8.423], [9.094, 8.774, 13.979], [2.437, 2.69, 5.99], [2.483, 2.355, 16.857], [10.167, 6.987, 8.169], [5.902, 2.74, 14.281], [2.957, 4.985, 12.911], [7.835, 0.256, 15.269], [7.506, 3.908, 5.076], [1.312, 8.024, 10.371], [5.717, 10.356, 9.789], [3.308, 9.922, 7.293], [4.345, 2.366, 14.721], [5.055, 7.336, 6.131], [0.534, 9.37, 9.837], [9.041, 7.429, 9.288], [6.11, 6.096, 9.879], [6.026, 4.22, 13.617], [5.654, 8.852, 10.425], [2.463, 4.183, 11.595], [1.452, 8.335, 6.389], [1.031, 9.946, 8.39], [2.363, 6.841, 10.056], [3.61, 3.356, 10.737], [5.306, 8.948, 5.907], [1.869, 5.354, 10.565], [9.554, 4.838, 12.963], [5.923, 6.235, 5.265], [10.247, 4.506, 8.575], [1.723, 9.815, 6.968], [6.281, 4.722, 5.837], [6.855, 5.044, 7.326], [4.933, 3.802, 5.909], [8.547, 2.899, 7.244], [9.44, 5.187, 6.172], [0.447, 2.175, 7.838], [0.943, 2.064, 6.268], [4.836, 10.209, 6.866], [9.269, 8.094, 15.405], [7.515, 0.202, 13.636], [1.491, 0.203, 14.094], [0.704, 9.367, 17.672], [0.681, 6.568, 23.861], [0.675, 9.009, 23.923], [9.43, 2.621, 23.5], [2.426, 6.617, 21.902], [4.176, 6.566, 23.86], [2.427, 1.369, 21.918], [2.426, 7.863, 23.492], [3.703, 9.801, 18.493], [4.646, 10.365, 20.22], [9.427, 9.342, 22.109], [6.552, 1.521, 13.421], [5.929, 2.621, 23.5], [3.541, 8.003, 19.53], [6.268, 1.228, 19.484], [8.165, 8.432, 16.619], [2.509, 6.315, 19.681], [5.924, 6.621, 21.902], [0.568, 5.531, 20.25], [0.68, 5.204, 22.384], [2.427, 4.087, 22.103], [7.678, 9.009, 23.924], [0.678, 3.766, 23.919], [1.849, 0.234, 18.844], [9.427, 7.865, 23.493], [0.49, 2.815, 19.797], [4.18, 5.305, 20.222], [7.606, 7.598, 19.432], [7.515, 0.938, 17.809], [8.891, 0.529, 12.816], [9.316, 3.825, 19.475], [4.177, 10.456, 22.4], [2.456, 6.648, 15.282], [9.43, 6.617, 21.906], [6.631, 9.913, 16.834], [7.679, 10.457, 22.403], [5.929, 4.092, 22.105], [7.679, 1.324, 23.877], [2.428, 2.619, 23.501], [0.677, 10.456, 22.401], [9.431, 4.087, 22.101], [7.681, 5.203, 22.382], [0.681, 1.322, 23.877], [4.176, 9.008, 23.921], [0.988, 1.965, 18.119], [4.179, 1.322, 23.876], [9.634, 3.034, 17.631], [5.019, 0.679, 17.694], [9.171, 5.595, 18.269], [10.276, 0.594, 17.181], [5.929, 9.346, 22.113], [7.681, 3.766, 23.915], [5.928, 1.373, 21.918], [5.927, 7.864, 23.492], [4.979, 2.806, 19.131], [9.41, 6.859, 19.786], [7.295, 10.115, 20.272], [4.177, 5.203, 22.384], [2.426, 9.342, 22.11], [7.523, 2.83, 19.744], [9.428, 1.368, 21.92], [0.249, 8.498, 15.954], [7.676, 6.569, 23.855], [5.624, 8.747, 18.18], [0.138, 9.742, 12.977], [0.326, 8.104, 19.14], [7.849, 5.202, 20.358], [4.177, 3.764, 23.917], [8.704, 1.906, 16.236], [6.043, 8.494, 20.124], [6.004, 4.425, 19.649], [2.491, 8.732, 14.79], [4.027, 4.766, 15.977], [1.409, 4.403, 15.43], [0.538, 5.922, 14.03], [9.242, 6.46, 15.34], [9.733, 2.72, 12.601], [6.227, 7.146, 15.066], [4.208, 8.082, 13.71], [4.576, 5.838, 13.985], [9.987, 2.334, 14.771], [7.664, 5.364, 11.981], [6.629, 9.369, 13.321], [9.469, 8.939, 9.69], [7.557, 6.28, 16.821], [6.214, 4.967, 17.824], [5.236, 9.609, 15.466], [2.037, 2.393, 14.651], [4.671, 2.897, 16.919], [2.562, 9.116, 16.954], [2.292, 5.618, 17.823]]}, "structure_after_r2SCAN": {"cell_angstrom": [10.5, 10.5, 29.0], "elements": "O Si O Si O O Si Si O Si O Si O O O O Si O O O O Si Si O O O Si O O O O O Si O O O O Si O O O O Si O O Si Si Si O O O Si O O Si O O O O O O Si Si O O O O O Si Si Si Si O Hf O O Hf O O O Hf Hf O O O Hf O Hf O Hf O O Hf O O O O Hf O O O O O Hf Hf O O Hf Hf O O Hf Hf O Hf O O Hf O O O O O O O O Hf O Hf O Hf O O O O O O Hf O O O Hf Hf Hf Lu O O Lu O Ho O O Lu O Ho O O Lu O O Lu Lu O O", "tags": "00111000011111000101011110011001010101110110101111110011011000000000001111222222211212111121222212111111212122222222212111122221112212121111211111111111111111111111", "positions_angstrom": [[10.264, 2.8, 5.353], [2.263, 7.018, 6.897], [3.8, 7.2, 10.79], [7.396, 2.372, 10.323], [8.855, 6.515, 10.511], [3.798, 2.827, 8.142], [10.419, 5.594, 7.393], [8.931, 3.667, 5.862], [3.517, 6.931, 5.894], [5.394, 7.406, 10.788], [4.473, 0.985, 10.022], [4.476, 2.579, 9.612], [7.769, 3.402, 11.514], [7.018, 0.778, 10.418], [2.628, 7.058, 8.478], [5.298, 7.05, 7.718], [6.586, 6.3, 8.31], [5.993, 6.996, 12.219], [7.691, 7.498, 8.375], [6.86, 3.234, 15.631], [1.378, 5.684, 6.714], [5.752, 8.911, 14.215], [2.577, 5.838, 16.12], [8.94, 2.357, 9.693], [0.626, 10.507, 11.018], [4.754, 1.205, 6.201], [3.985, 2.627, 6.538], [6.075, 3.004, 9.566], [1.087, 8.442, 13.286], [5.816, 10.239, 8.172], [1.142, 0.468, 5.983], [1.471, 3.3, 12.257], [9.658, 3.0, 8.423], [9.154, 9.314, 13.93], [2.437, 2.69, 5.99], [2.605, 2.905, 16.758], [10.167, 6.987, 8.169], [5.99, 3.119, 14.191], [3.124, 5.073, 12.888], [7.932, 0.738, 15.168], [7.506, 3.908, 5.076], [1.328, 8.104, 10.382], [5.744, 10.455, 9.78], [3.308, 9.922, 7.293], [4.445, 2.793, 14.652], [5.055, 7.336, 6.131], [0.527, 9.425, 9.832], [9.052, 7.47, 9.266], [6.11, 6.152, 9.889], [6.107, 4.589, 13.514], [5.679, 8.96, 10.4], [2.564, 4.322, 11.572], [1.452, 8.335, 6.389], [1.031, 9.946, 8.39], [2.386, 6.942, 10.055], [3.666, 3.466, 10.705], [5.306, 8.948, 5.907], [1.899, 5.472, 10.591], [9.557, 5.162, 12.967], [5.923, 6.235, 5.265], [10.247, 4.506, 8.575], [1.723, 9.815, 6.968], [6.281, 4.722, 5.837], [6.855, 5.044, 7.326], [4.933, 3.802, 5.909], [8.547, 2.899, 7.244], [9.44, 5.187, 6.172], [0.447, 2.175, 7.838], [0.943, 2.064, 6.268], [4.836, 10.209, 6.866], [9.383, 8.62, 15.338], [7.616, 0.595, 13.54], [1.629, 0.666, 13.994], [0.861, 9.985, 17.555], [0.834, 7.313, 23.725], [0.829, 9.755, 23.786], [9.584, 3.367, 23.364], [2.58, 7.362, 21.766], [4.33, 7.312, 23.723], [2.581, 2.115, 21.782], [2.58, 8.608, 23.355], [3.816, 10.441, 18.381], [4.786, 11.037, 20.09], [9.58, 10.087, 21.973], [6.592, 1.878, 13.332], [6.083, 3.367, 23.364], [3.54, 8.674, 19.359], [6.416, 1.863, 19.32], [8.225, 8.903, 16.508], [2.626, 6.956, 19.535], [6.078, 7.366, 21.765], [0.708, 6.199, 20.125], [0.833, 5.95, 22.248], [2.581, 4.833, 21.967], [7.832, 9.755, 23.788], [0.831, 4.512, 23.783], [1.956, 0.862, 18.736], [9.581, 8.611, 23.356], [0.625, 3.5, 19.624], [4.343, 6.011, 20.086], [7.814, 8.346, 19.415], [7.662, 1.46, 17.692], [8.96, 0.972, 12.69], [9.43, 4.465, 19.306], [4.331, 11.202, 22.264], [2.513, 7.124, 15.128], [9.584, 7.363, 21.769], [6.733, 10.443, 16.725], [7.832, 11.203, 22.266], [6.083, 4.838, 21.969], [7.832, 2.07, 23.741], [2.582, 3.365, 23.364], [0.831, 11.202, 22.265], [9.585, 4.833, 21.965], [7.834, 5.949, 22.246], [0.834, 2.068, 23.741], [4.329, 9.753, 23.784], [1.087, 2.578, 17.984], [4.332, 2.067, 23.74], [9.706, 3.62, 17.484], [5.166, 1.27, 17.53], [9.285, 6.222, 18.113], [10.384, 1.171, 17.068], [6.082, 10.091, 21.977], [7.835, 4.512, 23.779], [6.082, 2.119, 21.782], [6.08, 8.609, 23.355], [5.094, 3.427, 19.018], [9.566, 7.493, 19.632], [7.46, 10.832, 20.171], [4.331, 5.949, 22.248], [2.58, 10.088, 21.973], [7.646, 3.473, 19.585], [9.582, 2.114, 21.783], [0.342, 9.051, 15.89], [7.829, 7.315, 23.719], [5.737, 9.349, 18.132], [0.232, 10.197, 12.936], [0.478, 8.727, 19.005], [7.974, 5.869, 20.211], [4.33, 4.51, 23.78], [8.829, 2.398, 16.134], [6.228, 9.18, 20.049], [6.124, 5.046, 19.522], [2.619, 9.216, 14.687], [4.081, 5.266, 15.861], [1.453, 4.896, 15.352], [0.548, 6.355, 13.926], [9.38, 6.989, 15.21], [9.806, 3.088, 12.527], [6.323, 7.536, 14.944], [4.318, 8.483, 13.596], [4.634, 6.226, 13.875], [10.105, 2.75, 14.657], [7.649, 5.545, 11.957], [6.729, 9.763, 13.218], [9.471, 8.979, 9.676], [7.655, 6.746, 16.606], [6.31, 5.525, 17.682], [5.352, 10.004, 15.373], [2.164, 2.873, 14.519], [4.776, 3.444, 16.815], [2.702, 9.772, 16.801], [2.387, 6.191, 17.698]]}, "notes_on_the_results": {"known_limit": "Where our DFT code holds a lanthanide's 4f shell in the core, it uses pslibrary's PAW files with an added f projector. That projector was set by agreement with VASP, so a repeat in VASP isn't wholly independent. "}, "run_times": ["melt and quench of 2 cells with the learned potential PET-MAD, 64 runs (164 atoms): 2,231 to 6,120 s each on 4 vCPUs (AMD EPYC, Intel Xeon).", "r²SCAN relaxation in our DFT code, 128 runs (164 atoms): 119 to 1,340 s each on 16 vCPUs (AMD EPYC, Intel Xeon).", "HSE06 single point in our DFT code, 4 runs (164 atoms): 562 to 1,025 s each on 16 vCPUs (AMD EPYC, Intel Xeon)."]}